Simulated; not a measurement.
{"formula": "C9H8AgN5O3S2", "space_group": "P2_1", "property": "effective masses", "method": {"name": "r²SCAN+rVV10 without spin–orbit coupling or phonons, as the bare bands' conductivity masses, averaged over each edge's carriers at 300 K", "program": "The DFT code and BoltzTraP2 26.3.1"}, "notes": ["A carrier's mass is the harmonic mean over directions.", "The distance to the next band is the least at one k-point, among the states within 0.1 eV of the edge.", "A density-of-states mass gives the effective density of states at 300 K, and can lie under the conductivity mass where a band isn't parabolic.", "Coordinates of k are in the reciprocal axes of the conventional cell.", "The remaining notes are on the crystal's structure and ground state.", "r²SCAN+rVV10 puts Cu's and Ag's filled d levels too high, so such a compound's gap is typically 0.6 to 1.1 eV too narrow, and can close."], "caution": "Some of these results are doubtful; see the notes after them.", "structure": {"cell": {"a": 7.182, "b": 8.708, "c": 9.999, "beta": 106.31}, "sites": [["Ag", "2a", 0.1482, 0.0006, 0.0346], ["C", "2a", 0.0482, 0.2157, 0.7665], ["C", "2a", 0.0936, 0.4814, 0.2893], ["C", "2a", 0.1073, 0.6704, 0.4605], ["C", "2a", 0.1572, 0.524, 0.428], ["C", "2a", 0.2149, 0.5013, 0.8098], ["C", "2a", 0.3276, 0.6655, 0.0503], ["C", "2a", 0.4345, 0.772, 0.2657], ["C", "2a", 0.4544, 0.0295, 0.7851], ["C", "2a", 0.4527, 0.1431, 0.6875], ["O", "2a", 0.2268, 0.1047, 0.3449], ["O", "2a", 0.3918, 0.1523, 0.1968], ["O", "2a", 0.4709, 0.2634, 0.3992], ["N", "2a", -0.0062, 0.2668, 0.6365], ["N", "2a", 0.0118, 0.075, 0.8091], ["N", "2a", 0.3248, 0.7855, 0.1336], ["N", "2a", 0.3636, 0.1735, 0.3151], ["N", "2a", 0.4356, 0.5402, 0.0832], ["H", "2a", 0.1247, 0.3693, 0.2544], ["H", "2a", 0.1507, 0.7138, 0.5665], ["H", "2a", 0.1113, 0.4929, 0.7067], ["H", "2a", 0.2412, 0.4453, 0.5052], ["H", "2a", 0.3638, 0.5117, 0.8048], ["H", "2a", 0.3696, 0.9251, 0.7583], ["H", "2a", 0.3684, 0.1322, 0.5797], ["H", "2a", 0.4267, 0.8664, 0.3349], ["S", "2a", 0.1545, 0.6738, 0.8869], ["S", "2a", 0.1882, 0.3287, 0.9037]], "relaxed_in": "r²SCAN+rVV10", "starting_structure": "a measured one from the Crystallography Open Database"}, "values": {"electron_mass_mₑ": 17, "electron_masses_by_direction_mₑ": {"at 2° from the normal to the bc plane": 8.7, "at 2° from c": 27, "along b": 37}, "electron_density_of_states_mass_mₑ": 17, "effective_density_of_conduction_states_at_300_K_per_cm3": 1.7e+21, "conduction_bottom_at": "near k = (0.33, 0, −0.33)", "distance_to_the_next_conduction_band_eV": 0.0, "hole_mass_mₑ": 7.9, "hole_masses_by_direction_mₑ": {"along b": 4.5, "at 4° from a": 7.4, "at 4° from the normal to the ab plane": 43}, "hole_density_of_states_mass_mₑ": 6.1, "effective_density_of_valence_states_at_300_K_per_cm3": 3.8e+20, "valence_top_at": "zone-boundary point k = (0, 0, 0.5)", "distance_to_the_next_valence_band_eV": 0.01}, "ground_state": {"method": "r²SCAN+rVV10", "program": "dft", "energy_above_hull_meV_per_atom": 398, "magnetic_order": "none"}, "notes_on_the_results": {"notes": ["The remaining notes are on the crystal's structure and ground state.", "Its volume ends 6% smaller than in the measured structure from which it began. The calculation leaves out thermal and zero-point expansion."], "on_the_method": {"known_error": "We have no test on bands as narrow as its electrons' and holes', whose masses depend strongly on the functional, and whose real carriers often hop as small polarons."}}, "run_times": {"this_property": ["r²SCAN+rVV10 single point with band energies, 5 runs (56 atoms, 20 k-points): from 7 s (bands at 1 k-point) to 3.7 min (bands at 320 k-points) on 16 vCPUs (AMD EPYC), summing to 8.8 min.", "BoltzTraP2, band interpolation and Boltzmann transport (56 atoms, 10 bands, 207 irreducible k-points): 3 s on 4 vCPUs (Intel Xeon).", "Together these used 2.3 vCPU-hours."]}}